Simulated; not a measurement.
{"material": "amorphous SiO₂/largely crystalline HfO₂ with an oxide layer of 50% Lu and 50% V", "family": "dipole layers between amorphous silica and largely crystalline hafnia", "design": {"dopant": "V", "codopant": "Lu", "share": 50}, "added_cations_1e14_per_cm2": {"Lu": 3.63, "V": 3.63}, "method": "Learned potentials made this structure. NEP89 quenched the two films, and PET-MAD relaxed them, and then, with every mass set to 25 u, melted the middle of the stack at 5000 K, held it at 3200 K for 4.5 ps, cooled it to 1400 K in 9 ps and then to 100 K, and relaxed it. r²SCAN at 500 eV (PAW, Γ point, dipole correction) then relaxed it for up to 12 steps, towards 0.12 eV/Å. Atoms tagged 0 stayed where the potentials put them, and those tagged 2 moved as one body. The undoped stacks' and crystalline oxides' values were calculated beforehand in the DFT code, with the same PAW files. A threshold shift is the vacuum step of a blank, which is the same stack with a layer of HfO₂, less this stack's.", "check_against_measurements": "This method missed its check: for six elements, differences between mean shifts were 0.32 V off, where 0.25 was allowed and predicting no change gives 0.44. That supports a large change's direction, and not its size. The other quantities are unchecked. No measured shift was compared for Lu. No measured shift was compared for V.", "limits": "There is no silicon channel, gate metal or fixed charge, and the layer was put at the interface by hand. The potentials have no explicit long-range electrostatics. PET-MAD's energies favour large dipoles more than r²SCAN's do, so it probably exaggerates differences between layers. The slab's free faces can set its gap. The melt's height is fixed by an assumed volume for each oxide, which the added thickness mostly repeats.", "note": "This is one small glass. Its step scatters from glass to glass by 0.6 to 1.2 V, depending on the layer, so only the mean of many is a prediction. A state's shares are as the DFT code divides it among the atoms, and another division would give other shares.", "zero_of_the_shifts": "The blank only adds HfO₂ to HfO₂, which should shift nothing, yet its vacuum step lies 0.26 ± 0.05 V from that of the stack with no layer, for an unknown cause. So the zero of these shifts is unsure by about that much, and those from the blank were mostly more negative than the measured ones. This layer's mean shift is negative from the blank and positive from the stack with no layer, so the calculation doesn't show which way it moves a threshold.", "threshold_shift_of_all_cells_V": {"mean": -0.132, "standard_error": 0.076, "cells": 128, "mean_from_the_stack_with_no_layer": 0.132}, "r2SCAN": {"vacuum_step_hafnia_less_silica_eV": -2.541, "slab_gap_eV": 1.473, "highest_filled_state_shares": {"O": 0.93, "Si": 0.04, "Hf": 0.0, "Lu": 0.03, "V": 0.0}, "lowest_empty_state_shares": {"O": 0.26, "Si": 0.0, "Hf": 0.05, "Lu": 0.0, "V": 0.69}, "threshold_shift_V": 0.839, "largest_force_left_eV_per_angstrom": 0.118, "dopants": {"Lu": {"effective_coordination_number": 4.19, "oxygen_bond_angstrom": 2.147, "share_of_its_oxygens_on_Si": 0.72, "share_of_its_oxygens_on_Hf": 0.17}, "V": {"effective_coordination_number": 3.8, "oxygen_bond_angstrom": 1.705, "share_of_its_oxygens_on_Si": 0.19, "share_of_its_oxygens_on_Hf": 0.62}}, "Si_O_Si_bridges": 42, "oxygens_on_one_Si": 13, "O_O_bonds": 0}, "structure_from_the_learned_potentials": {"cell_angstrom": [10.5, 10.5, 29.0], "elements": "O O O O O Si Si Si Si O Si Si O O O O O O O O Si Si O O Si Si O O O O Si O O Si Si O O Si O O Si Si Si Si O Si O O O O O O Si Si O O O Si O O O O O Si O O O O O Si O O Hf O Hf Hf Hf Hf O O O O O O O O O O O Hf O O O O O O O O O O O O O O Hf Hf Hf O O O O O Hf Hf Hf O O O O O Hf Hf Hf Hf Hf Hf O Hf O Hf Hf O O O O O Hf Hf O O Hf O O O O Lu V O Lu Lu V O O O O O O O V O O V O O Lu O O O", "tags": "011010011110010011100101011000111100001111111011100001110000000000111001221111211121211221222121121212211212212121211212122122221122111121222112111111111111111111111111", "positions_angstrom": [[1.5, 6.109, 8.379], [9.302, 3.529, 13.348], [2.926, 1.78, 12.134], [9.453, 1.032, 5.052], [7.604, 1.864, 12.249], [4.208, 8.184, 6.057], [9.647, 2.476, 5.847], [7.747, 7.958, 13.05], [1.597, 1.858, 11.184], [4.16, 9.506, 10.604], [8.274, 4.422, 9.159], [3.072, 6.487, 8.246], [7.533, 4.379, 7.749], [0.866, 5.108, 13.608], [8.498, 3.562, 5.434], [2.8, 2.696, 7.371], [2.159, 1.657, 9.639], [3.585, 10.144, 13.73], [4.089, 7.247, 12.056], [9.347, 2.106, 7.41], [7.524, 4.675, 6.162], [10.468, 4.28, 12.484], [7.769, 8.031, 7.491], [0.401, 9.542, 13.702], [6.704, 9.218, 7.521], [10.432, 6.356, 8.579], [7.483, 6.427, 12.376], [3.265, 4.152, 5.287], [8.193, 6.123, 5.778], [9.105, 8.671, 5.251], [3.145, 1.163, 13.613], [5.81, 3.549, 11.109], [9.316, 0.236, 9.486], [6.845, 2.35, 10.879], [9.963, 10.041, 5.564], [0.976, 9.902, 5.044], [5.645, 8.907, 6.336], [2.952, 1.328, 8.236], [6.143, 0.957, 10.407], [6.979, 3.282, 20.364], [8.766, 6.582, 11.072], [3.36, 8.05, 10.79], [8.31, 2.272, 13.619], [5.434, 3.253, 14.483], [9.791, 4.865, 8.749], [2.338, 2.895, 5.815], [0.89, 3.338, 11.542], [3.712, 6.816, 9.702], [7.704, 5.679, 10.09], [3.351, 7.867, 7.41], [0.69, 3.065, 5.683], [9.98, 10.101, 7.186], [4.397, 5.188, 5.925], [5.176, 10.379, 9.683], [5.983, 9.174, 8.96], [5.315, 4.598, 13.675], [5.934, 4.643, 5.722], [2.359, 10.478, 5.659], [3.961, 5.355, 7.494], [3.424, 9.337, 5.237], [2.252, 0.192, 7.292], [2.692, 1.472, 5.065], [4.458, 0.77, 8.5], [8.807, 7.499, 6.384], [10.143, 7.243, 7.247], [4.354, 6.725, 5.31], [9.818, 7.211, 9.829], [9.818, 5.483, 11.658], [8.028, 3.003, 9.908], [9.003, 0.622, 7.967], [7.481, 0.161, 7.538], [0.567, 0.736, 11.602], [4.029, 5.002, 23.527], [5.179, 3.252, 23.952], [0.524, 6.487, 18.536], [6.625, 1.793, 16.999], [8.303, 4.717, 19.697], [2.639, 8.649, 19.802], [10.429, 3.261, 23.956], [5.399, 7.802, 15.844], [4.116, 10.072, 20.267], [5.746, 1.501, 18.801], [2.737, 3.259, 23.902], [7.401, 3.564, 17.816], [5.499, 5.003, 22.138], [9.567, 6.519, 20.055], [4.252, 8.87, 18.093], [5.498, 8.504, 22.135], [10.425, 10.26, 23.951], [8.431, 8.134, 19.693], [7.983, 10.259, 23.901], [8.025, 8.508, 21.944], [5.5, 1.506, 22.133], [1.502, 3.14, 20.259], [2.734, 10.256, 23.898], [6.828, 8.633, 18.163], [4.186, 3.498, 20.227], [2.778, 1.511, 21.943], [9.221, 10.031, 19.681], [2.776, 8.51, 21.939], [4.169, 7.157, 20.091], [5.176, 10.255, 23.948], [5.174, 6.753, 23.95], [6.357, 8.698, 13.151], [3.413, 3.819, 17.247], [1.364, 10.261, 22.425], [3.873, 1.63, 19.849], [8.027, 5.007, 21.946], [10.425, 6.757, 23.952], [4.337, 2.107, 14.249], [7.982, 6.761, 23.901], [7.463, 5.648, 15.554], [6.618, 3.255, 22.426], [0.176, 10.012, 18.303], [1.367, 3.261, 22.427], [4.66, 5.166, 18.121], [9.334, 2.749, 20.013], [8.029, 1.51, 21.945], [9.582, 8.075, 17.96], [7.986, 3.258, 23.903], [7.691, 1.354, 19.778], [4.027, 8.504, 23.524], [9.277, 8.508, 23.529], [6.479, 5.142, 17.09], [6.613, 6.755, 22.427], [9.28, 5.007, 23.53], [2.733, 6.76, 23.894], [4.032, 1.505, 23.527], [1.688, 6.742, 20.247], [3.428, 5.306, 19.946], [6.615, 10.256, 22.426], [0.248, 8.51, 22.139], [9.172, 1.143, 14.377], [1.496, 8.355, 18.198], [6.777, 7.055, 20.358], [6.794, 10.11, 20.379], [9.281, 1.51, 23.53], [5.513, 8.622, 19.832], [0.25, 1.514, 22.139], [2.778, 5.005, 21.941], [1.362, 6.759, 22.423], [1.417, 10.202, 20.077], [0.423, 6.232, 16.313], [0.248, 5.009, 22.137], [10.085, 4.556, 18.495], [4.435, 8.33, 13.848], [1.599, 5.723, 15.045], [8.794, 8.204, 11.73], [8.893, 7.02, 16.073], [5.625, 5.482, 11.793], [5.563, 8.998, 16.978], [3.155, 2.061, 18.062], [2.147, 5.027, 18.361], [2.684, 6.902, 14.753], [1.724, 1.337, 14.474], [2.428, 4.332, 15.635], [0.424, 1.645, 18.168], [1.811, 8.414, 10.784], [0.268, 0.302, 14.656], [7.765, 6.096, 18.26], [8.62, 8.052, 14.38], [0.264, 3.0, 19.119], [6.992, 2.572, 14.679], [0.186, 10.198, 16.281], [10.419, 9.462, 10.77], [5.247, 3.487, 16.164], [8.16, 1.025, 17.829], [5.749, 0.04, 16.281]]}, "structure_after_r2SCAN": {"cell_angstrom": [10.5, 10.5, 29.0], "elements": "O O O O O Si Si Si Si O Si Si O O O O O O O O Si Si O O Si Si O O O O Si O O Si Si O O Si O O Si Si Si Si O Si O O O O O O Si Si O O O Si O O O O O Si O O O O O Si O O Hf O Hf Hf Hf Hf O O O O O O O O O O O Hf O O O O O O O O O O O O O O Hf Hf Hf O O O O O Hf Hf Hf O O O O O Hf Hf Hf Hf Hf Hf O Hf O Hf Hf O O O O O Hf Hf O O Hf O O O O Lu V O Lu Lu V O O O O O O O V O O V O O Lu O O O", "tags": "011010011110010011100101011000111100001111111011100001110000000000111001221111211121211221222121121212211212212121211212122122221122111121222112111111111111111111111111", "positions_angstrom": [[1.5, 6.109, 8.379], [9.504, 3.542, 13.246], [3.1, 1.852, 12.065], [9.453, 1.032, 5.052], [7.723, 1.874, 12.179], [4.208, 8.184, 6.057], [9.647, 2.476, 5.847], [7.916, 8.122, 13.013], [1.714, 1.91, 11.189], [4.202, 9.53, 10.619], [8.296, 4.434, 9.147], [3.072, 6.487, 8.246], [7.533, 4.379, 7.749], [1.066, 5.151, 13.565], [8.498, 3.562, 5.434], [2.8, 2.696, 7.371], [2.165, 1.625, 9.639], [3.815, 10.302, 13.741], [4.255, 7.284, 12.008], [9.347, 2.106, 7.41], [7.524, 4.675, 6.162], [10.652, 4.354, 12.428], [7.769, 8.031, 7.491], [0.752, 9.562, 13.681], [6.704, 9.218, 7.521], [10.443, 6.363, 8.561], [7.646, 6.567, 12.384], [3.265, 4.152, 5.287], [8.193, 6.123, 5.778], [9.105, 8.671, 5.251], [3.37, 1.311, 13.564], [5.881, 3.557, 11.099], [9.342, 0.286, 9.494], [6.906, 2.355, 10.838], [9.963, 10.041, 5.564], [0.976, 9.902, 5.044], [5.645, 8.907, 6.336], [2.952, 1.328, 8.236], [6.183, 0.973, 10.381], [7.519, 3.497, 20.217], [8.88, 6.642, 11.083], [3.443, 8.05, 10.771], [8.532, 2.276, 13.484], [5.722, 3.351, 14.408], [9.805, 4.877, 8.742], [2.338, 2.895, 5.815], [1.068, 3.419, 11.485], [3.743, 6.816, 9.688], [7.766, 5.673, 10.154], [3.351, 7.867, 7.41], [0.69, 3.065, 5.683], [9.98, 10.101, 7.186], [4.397, 5.188, 5.925], [5.202, 10.395, 9.672], [5.994, 9.172, 8.964], [5.63, 4.713, 13.631], [5.934, 4.643, 5.722], [2.359, 10.478, 5.659], [3.961, 5.355, 7.494], [3.424, 9.337, 5.237], [2.252, 0.192, 7.292], [2.692, 1.472, 5.065], [4.458, 0.77, 8.5], [8.807, 7.499, 6.384], [10.143, 7.243, 7.247], [4.354, 6.725, 5.31], [9.842, 7.242, 9.795], [9.965, 5.564, 11.652], [8.079, 3.008, 9.873], [9.003, 0.622, 7.967], [7.481, 0.161, 7.538], [0.676, 0.814, 11.684], [4.585, 5.229, 23.387], [5.735, 3.478, 23.812], [1.008, 6.726, 18.4], [7.193, 1.945, 16.813], [8.832, 4.93, 19.555], [3.138, 8.889, 19.645], [10.985, 3.488, 23.816], [5.684, 8.015, 15.693], [4.645, 10.293, 20.159], [6.325, 1.689, 18.663], [3.293, 3.486, 23.763], [7.94, 3.7, 17.617], [6.056, 5.23, 21.998], [10.067, 6.753, 19.921], [4.703, 9.146, 17.977], [6.054, 8.731, 21.996], [10.982, 10.487, 23.811], [8.941, 8.387, 19.597], [8.54, 10.485, 23.761], [8.582, 8.735, 21.804], [6.056, 1.733, 21.993], [2.003, 3.411, 20.132], [3.29, 10.483, 23.758], [7.273, 8.802, 17.965], [4.707, 3.737, 20.08], [3.334, 1.738, 21.804], [9.748, 10.282, 19.581], [3.332, 8.737, 21.799], [4.686, 7.38, 19.949], [5.732, 10.482, 23.808], [5.73, 6.98, 23.811], [6.537, 8.886, 13.015], [3.843, 3.994, 17.133], [1.92, 10.488, 22.286], [4.509, 1.847, 19.713], [8.583, 5.234, 21.806], [10.981, 6.984, 23.812], [4.561, 2.271, 14.187], [8.538, 6.988, 23.762], [7.841, 5.896, 15.445], [7.174, 3.482, 22.286], [0.652, 10.247, 18.16], [1.924, 3.488, 22.288], [5.107, 5.377, 17.952], [9.872, 2.945, 19.865], [8.585, 1.737, 21.805], [10.049, 8.307, 17.864], [8.542, 3.485, 23.763], [8.25, 1.547, 19.617], [4.583, 8.731, 23.384], [9.833, 8.735, 23.389], [6.935, 5.256, 16.966], [7.17, 6.982, 22.287], [9.836, 5.234, 23.39], [3.289, 6.987, 23.754], [4.588, 1.731, 23.387], [2.2, 6.986, 20.101], [3.937, 5.539, 19.78], [7.171, 10.483, 22.286], [0.805, 8.737, 21.999], [9.371, 1.135, 14.249], [1.976, 8.59, 18.045], [7.305, 7.306, 20.227], [7.344, 10.295, 20.231], [9.837, 1.737, 23.39], [6.017, 8.845, 19.678], [0.806, 1.74, 22.0], [3.334, 5.232, 21.802], [1.919, 6.986, 22.283], [1.923, 10.41, 19.971], [0.775, 6.424, 16.198], [0.804, 5.236, 21.997], [10.582, 4.776, 18.365], [4.641, 8.466, 13.737], [1.887, 5.807, 14.941], [8.98, 8.291, 11.717], [9.232, 7.296, 16.013], [5.81, 5.545, 11.7], [5.977, 9.201, 16.81], [3.692, 2.238, 17.975], [2.609, 5.239, 18.241], [2.966, 6.977, 14.588], [1.933, 1.492, 14.392], [2.75, 4.454, 15.567], [0.995, 1.869, 18.03], [1.892, 8.405, 10.812], [0.529, 0.392, 14.516], [8.211, 6.237, 18.13], [8.768, 8.325, 14.35], [0.792, 3.23, 18.974], [7.275, 2.645, 14.583], [0.488, 10.381, 16.169], [10.546, 9.545, 10.719], [5.645, 3.606, 16.087], [8.714, 1.18, 17.674], [6.231, 0.235, 16.131]]}, "run_times": ["melt and quench of 2 cells with the learned potential PET-MAD, 64 runs (168 atoms): 2,407 to 5,410 s each on 4 vCPUs (AMD EPYC, Intel Xeon).", "r²SCAN relaxation, 128 runs (168 atoms): 108 to 1,601 s each on 16 vCPUs (AMD EPYC, Intel Xeon).", "HSE06 single point, 4 runs (168 atoms): 664 to 1,218 s each on 16 vCPUs (AMD EPYC, Intel Xeon)."]}